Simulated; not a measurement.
{"series": "Core levels of the products of the adsorption of benzaldehyde on amorphous SiO₂", "what_changes": "how the surface is ended", "about": "These values are gathered from the members' own records, and the series may have further members that aren't given here. A pair of members is compared in the methods that have both. The methods disagree on it if two put it in opposite orders, each by more than any stated margin, and it's otherwise too close to tell if one is within that margin. Signs are counted likewise. A percentage is null where the mean size is within the margin. Agreement between methods doesn't show that they're right.", "quantities": [{"quantity": "O 1s binding energy from the clean face's vacuum level, in eV", "methods_and_checks": ["Plane-wave PAW DFT in VASP 6.6.1, as the difference of total energies with and without a core hole, corrected on a surface for the hole's periodic images. Each functional takes the same structure, which r²SCAN+rVV10 in our DFT code relaxed, mostly from a learned potential's proposal. Each element's binding energies are tied to one measured line, so the functionals' agreement on their size shows little, and it's their changes between members that test them. The runs have a frozen core, and on our test molecules r²SCAN's 2p shifts of Al, Si, P and S were on average 6 to 7% larger than all-electron PySCF's, by up to 0.6 eV, and some metals' were off by as large a share or more. A small shift whose initial- and final-state parts nearly cancel can be off by a larger one. A member with unlike atoms of an element gives the sort that its note names. Unless the quantity names an element, that atom can be of another element from one member to the next, as the one that binds comes first. Outside metals each face has its own zero, its vacuum level, so a change of binding energy between faces includes that of their potentials, and spectra wouldn't show it as it stands. Members can differ in their site and coverage, and their own records have the known errors."], "members": [{"member": "amorphous SiO₂ with 4.1 Si–CH₃ per nm²", "note": "1s of O in C7H6O, bonded to C, and to Si of the surface; its sort is unchecked against measurements", "r²SCAN": 536.82, "HSE06": 536.79, "PBEsol": 536.89}, {"member": "amorphous SiO₂ with 4.1 OH per nm²", "note": "1s of O in C7H6O, bonded to C, and to Si of the surface; its sort is unchecked against measurements", "r²SCAN": 538.41, "HSE06": 538.42, "PBEsol": 538.45}, {"member": "amorphous SiO₂ with 2.1 OSiMe₃ and 2.1 OH per nm²", "note": "1s of O in C7H6O, bonded to C, and to Si of the surface; its sort is unchecked against measurements", "r²SCAN": 536.78, "HSE06": 536.76, "PBEsol": 536.84}, {"member": "dried amorphous SiO₂, with strained, exposed Si and 1.4 free OH per nm²", "note": "1s of O in C7H6O, bonded to C, and to Si of the surface; its sort is unchecked against measurements", "r²SCAN": 537.97, "HSE06": 537.99, "PBEsol": 538.04}], "agreement": {"margin": 0.1, "all methods": {"on_each_member's_sign": {"agree": 4, "disagree": 0}, "on_each_pair's_order": {"agree": 5, "disagree": 0, "too_close_to_tell": 1}}, "HSE06 against r²SCAN": {"on_each_member's_sign": {"agree": 4, "disagree": 0}, "on_each_pair's_order": {"agree": 5, "disagree": 0, "too_close_to_tell": 1}, "mean_difference": -0.005, "mean_absolute_difference_as_percent_of_the_mean_size": 0.0, "mean_absolute_difference_in_changes_between_members_as_percent_of_their_mean_size": 3.0}, "PBEsol against r²SCAN": {"on_each_member's_sign": {"agree": 4, "disagree": 0}, "on_each_pair's_order": {"agree": 5, "disagree": 0, "too_close_to_tell": 1}, "mean_difference": 0.06, "mean_absolute_difference_as_percent_of_the_mean_size": 0.0, "mean_absolute_difference_in_changes_between_members_as_percent_of_their_mean_size": 1.7}}}, {"quantity": "shift from free benzaldehyde's O bonded to C, in eV", "methods_and_checks": ["Plane-wave PAW DFT in VASP 6.6.1, as the difference of total energies with and without a core hole, corrected on a surface for the hole's periodic images. Each functional takes the same structure, which r²SCAN+rVV10 in our DFT code relaxed, mostly from a learned potential's proposal. Each element's binding energies are tied to one measured line, so the functionals' agreement on their size shows little, and it's their changes between members that test them. The runs have a frozen core, and on our test molecules r²SCAN's 2p shifts of Al, Si, P and S were on average 6 to 7% larger than all-electron PySCF's, by up to 0.6 eV, and some metals' were off by as large a share or more. A small shift whose initial- and final-state parts nearly cancel can be off by a larger one. A member with unlike atoms of an element gives the sort that its note names. Unless the quantity names an element, that atom can be of another element from one member to the next, as the one that binds comes first. Outside metals each face has its own zero, its vacuum level, so a change of binding energy between faces includes that of their potentials, and spectra wouldn't show it as it stands. Members can differ in their site and coverage, and their own records have the known errors."], "members": [{"member": "amorphous SiO₂ with 4.1 Si–CH₃ per nm²", "note": "1s of O in C7H6O, bonded to C, and to Si of the surface; counted from free benzaldehyde's O bonded to C; its sort is unchecked against measurements", "r²SCAN": -0.58, "HSE06": -0.61, "PBEsol": -0.61}, {"member": "amorphous SiO₂ with 4.1 OH per nm²", "note": "1s of O in C7H6O, bonded to C, and to Si of the surface; counted from free benzaldehyde's O bonded to C; its sort is unchecked against measurements", "r²SCAN": 1.01, "HSE06": 1.02, "PBEsol": 0.95}, {"member": "amorphous SiO₂ with 2.1 OSiMe₃ and 2.1 OH per nm²", "note": "1s of O in C7H6O, bonded to C, and to Si of the surface; counted from free benzaldehyde's O bonded to C; its sort is unchecked against measurements", "r²SCAN": -0.62, "HSE06": -0.64, "PBEsol": -0.65}, {"member": "dried amorphous SiO₂, with strained, exposed Si and 1.4 free OH per nm²", "note": "1s of O in C7H6O, bonded to C, and to Si of the surface; counted from free benzaldehyde's O bonded to C; its sort is unchecked against measurements", "r²SCAN": 0.57, "HSE06": 0.59, "PBEsol": 0.55}], "agreement": {"margin": 0.1, "all methods": {"on_each_member's_sign": {"agree": 4, "disagree": 0}, "on_each_pair's_order": {"agree": 5, "disagree": 0, "too_close_to_tell": 1}}, "HSE06 against r²SCAN": {"on_each_member's_sign": {"agree": 4, "disagree": 0}, "on_each_pair's_order": {"agree": 5, "disagree": 0, "too_close_to_tell": 1}, "mean_difference": -0.005, "mean_absolute_difference_as_percent_of_the_mean_size": 2.9, "mean_absolute_difference_in_changes_between_members_as_percent_of_their_mean_size": 3.0}, "PBEsol against r²SCAN": {"on_each_member's_sign": {"agree": 4, "disagree": 0}, "on_each_pair's_order": {"agree": 5, "disagree": 0, "too_close_to_tell": 1}, "mean_difference": -0.035, "mean_absolute_difference_as_percent_of_the_mean_size": 5.0, "mean_absolute_difference_in_changes_between_members_as_percent_of_their_mean_size": 2.0}}}, {"quantity": "C 1s binding energy from the clean face's vacuum level, in eV", "methods_and_checks": ["Plane-wave PAW DFT in VASP 6.6.1, as the difference of total energies with and without a core hole, corrected on a surface for the hole's periodic images. Each functional takes the same structure, which r²SCAN+rVV10 in our DFT code relaxed, mostly from a learned potential's proposal. Each element's binding energies are tied to one measured line, so the functionals' agreement on their size shows little, and it's their changes between members that test them. The runs have a frozen core, and on our test molecules r²SCAN's 2p shifts of Al, Si, P and S were on average 6 to 7% larger than all-electron PySCF's, by up to 0.6 eV, and some metals' were off by as large a share or more. A small shift whose initial- and final-state parts nearly cancel can be off by a larger one. A member with unlike atoms of an element gives the sort that its note names. Unless the quantity names an element, that atom can be of another element from one member to the next, as the one that binds comes first. Outside metals each face has its own zero, its vacuum level, so a change of binding energy between faces includes that of their potentials, and spectra wouldn't show it as it stands. Members can differ in their site and coverage, and their own records have the known errors."], "members": [{"member": "amorphous SiO₂ with 4.1 Si–CH₃ per nm²", "note": "1s of C in C7H6O, bonded to H, O and C, and to C of the surface; its sort is unchecked against measurements", "r²SCAN": 291.16, "HSE06": 291.23, "PBEsol": 291.14}, {"member": "amorphous SiO₂ with 4.1 OH per nm²", "note": "1s of C in C7H6O, bonded to H, O and C, and to O of the surface; its sort is unchecked against measurements", "r²SCAN": 294.06, "HSE06": 294.2, "PBEsol": 293.94}, {"member": "amorphous SiO₂ with 2.1 OSiMe₃ and 2.1 OH per nm²", "note": "1s of C in C7H6O, bonded to H, O and C, and to C of the surface; its sort is unchecked against measurements", "r²SCAN": 291.46, "HSE06": 291.53, "PBEsol": 291.44}, {"member": "dried amorphous SiO₂, with strained, exposed Si and 1.4 free OH per nm²", "note": "1s of C in C7H6O, bonded to H, O and C, and to O of the surface; its sort is unchecked against measurements", "r²SCAN": 293.8, "HSE06": 293.94, "PBEsol": 293.72}], "agreement": {"margin": 0.1, "all methods": {"on_each_member's_sign": {"agree": 4, "disagree": 0}, "on_each_pair's_order": {"agree": 6, "disagree": 0}}, "HSE06 against r²SCAN": {"on_each_member's_sign": {"agree": 4, "disagree": 0}, "on_each_pair's_order": {"agree": 6, "disagree": 0}, "mean_difference": 0.105, "mean_absolute_difference_as_percent_of_the_mean_size": 0.0, "mean_absolute_difference_in_changes_between_members_as_percent_of_their_mean_size": 2.5}, "PBEsol against r²SCAN": {"on_each_member's_sign": {"agree": 4, "disagree": 0}, "on_each_pair's_order": {"agree": 6, "disagree": 0}, "mean_difference": -0.06, "mean_absolute_difference_as_percent_of_the_mean_size": 0.0, "mean_absolute_difference_in_changes_between_members_as_percent_of_their_mean_size": 3.3}}}, {"quantity": "shift from free benzaldehyde's C bonded to H, O and C, in eV", "methods_and_checks": ["Plane-wave PAW DFT in VASP 6.6.1, as the difference of total energies with and without a core hole, corrected on a surface for the hole's periodic images. Each functional takes the same structure, which r²SCAN+rVV10 in our DFT code relaxed, mostly from a learned potential's proposal. Each element's binding energies are tied to one measured line, so the functionals' agreement on their size shows little, and it's their changes between members that test them. The runs have a frozen core, and on our test molecules r²SCAN's 2p shifts of Al, Si, P and S were on average 6 to 7% larger than all-electron PySCF's, by up to 0.6 eV, and some metals' were off by as large a share or more. A small shift whose initial- and final-state parts nearly cancel can be off by a larger one. A member with unlike atoms of an element gives the sort that its note names. Unless the quantity names an element, that atom can be of another element from one member to the next, as the one that binds comes first. Outside metals each face has its own zero, its vacuum level, so a change of binding energy between faces includes that of their potentials, and spectra wouldn't show it as it stands. Members can differ in their site and coverage, and their own records have the known errors."], "members": [{"member": "amorphous SiO₂ with 4.1 Si–CH₃ per nm²", "note": "1s of C in C7H6O, bonded to H, O and C, and to C of the surface; counted from free benzaldehyde's C bonded to H, O and C; its sort is unchecked against measurements", "r²SCAN": -1.87, "HSE06": -2.02, "PBEsol": -1.84}, {"member": "amorphous SiO₂ with 4.1 OH per nm²", "note": "1s of C in C7H6O, bonded to H, O and C, and to O of the surface; counted from free benzaldehyde's C bonded to H, O and C; its sort is unchecked against measurements", "r²SCAN": 1.03, "HSE06": 0.95, "PBEsol": 0.96}, {"member": "amorphous SiO₂ with 2.1 OSiMe₃ and 2.1 OH per nm²", "note": "1s of C in C7H6O, bonded to H, O and C, and to C of the surface; counted from free benzaldehyde's C bonded to H, O and C; its sort is unchecked against measurements", "r²SCAN": -1.58, "HSE06": -1.71, "PBEsol": -1.54}, {"member": "dried amorphous SiO₂, with strained, exposed Si and 1.4 free OH per nm²", "note": "1s of C in C7H6O, bonded to H, O and C, and to O of the surface; counted from free benzaldehyde's C bonded to H, O and C; its sort is unchecked against measurements", "r²SCAN": 0.77, "HSE06": 0.69, "PBEsol": 0.74}], "agreement": {"margin": 0.1, "all methods": {"on_each_member's_sign": {"agree": 4, "disagree": 0}, "on_each_pair's_order": {"agree": 6, "disagree": 0}}, "HSE06 against r²SCAN": {"on_each_member's_sign": {"agree": 4, "disagree": 0}, "on_each_pair's_order": {"agree": 6, "disagree": 0}, "mean_difference": -0.11, "mean_absolute_difference_as_percent_of_the_mean_size": 8.4, "mean_absolute_difference_in_changes_between_members_as_percent_of_their_mean_size": 2.4}, "PBEsol against r²SCAN": {"on_each_member's_sign": {"agree": 4, "disagree": 0}, "on_each_pair's_order": {"agree": 6, "disagree": 0}, "mean_difference": -0.0075, "mean_absolute_difference_as_percent_of_the_mean_size": 3.2, "mean_absolute_difference_in_changes_between_members_as_percent_of_their_mean_size": 3.5}}}, {"quantity": "shift from free benzaldehyde's C bonded to H and 2 C, in eV", "methods_and_checks": ["Plane-wave PAW DFT in VASP 6.6.1, as the difference of total energies with and without a core hole, corrected on a surface for the hole's periodic images. Each functional takes the same structure, which r²SCAN+rVV10 in our DFT code relaxed, mostly from a learned potential's proposal. Each element's binding energies are tied to one measured line, so the functionals' agreement on their size shows little, and it's their changes between members that test them. The runs have a frozen core, and on our test molecules r²SCAN's 2p shifts of Al, Si, P and S were on average 6 to 7% larger than all-electron PySCF's, by up to 0.6 eV, and some metals' were off by as large a share or more. A small shift whose initial- and final-state parts nearly cancel can be off by a larger one. A member with unlike atoms of an element gives the sort that its note names. Unless the quantity names an element, that atom can be of another element from one member to the next, as the one that binds comes first. Outside metals each face has its own zero, its vacuum level, so a change of binding energy between faces includes that of their potentials, and spectra wouldn't show it as it stands. Members can differ in their site and coverage, and their own records have the known errors."], "members": [{"member": "amorphous SiO₂ with 4.1 Si–CH₃ per nm²", "note": "1s of C in C7H6O, bonded to H and 2 C; counted from free benzaldehyde's C bonded to H and 2 C (the mean of 5 such atoms, at 290.73 eV in r²SCAN, which lie from 290.63 to 290.79); its sort is unchecked against measurements", "r²SCAN": -1.6, "HSE06": -1.6, "PBEsol": -1.64}, {"member": "amorphous SiO₂ with 4.1 OH per nm²", "note": "1s of C in C7H6O, bonded to H and 2 C; counted from free benzaldehyde's C bonded to H and 2 C (the mean of 5 such atoms, at 290.73 eV in r²SCAN, which lie from 290.63 to 290.79); its sort is unchecked against measurements", "r²SCAN": -0.57, "HSE06": -0.55, "PBEsol": -0.63}, {"member": "amorphous SiO₂ with 2.1 OSiMe₃ and 2.1 OH per nm²", "note": "1s of C in C7H6O, bonded to H and 2 C; counted from free benzaldehyde's C bonded to H and 2 C (the mean of 5 such atoms, at 290.73 eV in r²SCAN, which lie from 290.63 to 290.79); its sort is unchecked against measurements", "r²SCAN": -1.48, "HSE06": -1.47, "PBEsol": -1.52}, {"member": "dried amorphous SiO₂, with strained, exposed Si and 1.4 free OH per nm²", "note": "1s of C in C7H6O, bonded to H and 2 C; counted from free benzaldehyde's C bonded to H and 2 C (the mean of 5 such atoms, at 290.73 eV in r²SCAN, which lie from 290.63 to 290.79); its sort is unchecked against measurements", "r²SCAN": -0.98, "HSE06": -0.97, "PBEsol": -1.0}], "agreement": {"margin": 0.1, "all methods": {"on_each_member's_sign": {"agree": 4, "disagree": 0}, "on_each_pair's_order": {"agree": 6, "disagree": 0}}, "HSE06 against r²SCAN": {"on_each_member's_sign": {"agree": 4, "disagree": 0}, "on_each_pair's_order": {"agree": 6, "disagree": 0}, "mean_difference": 0.01, "mean_absolute_difference_as_percent_of_the_mean_size": 0.9, "mean_absolute_difference_in_changes_between_members_as_percent_of_their_mean_size": 1.7}, "PBEsol against r²SCAN": {"on_each_member's_sign": {"agree": 4, "disagree": 0}, "on_each_pair's_order": {"agree": 6, "disagree": 0}, "mean_difference": -0.04, "mean_absolute_difference_as_percent_of_the_mean_size": 3.5, "mean_absolute_difference_in_changes_between_members_as_percent_of_their_mean_size": 3.3}}}, {"quantity": "shift from free benzaldehyde's C bonded to 3 C, in eV", "methods_and_checks": ["Plane-wave PAW DFT in VASP 6.6.1, as the difference of total energies with and without a core hole, corrected on a surface for the hole's periodic images. Each functional takes the same structure, which r²SCAN+rVV10 in our DFT code relaxed, mostly from a learned potential's proposal. Each element's binding energies are tied to one measured line, so the functionals' agreement on their size shows little, and it's their changes between members that test them. The runs have a frozen core, and on our test molecules r²SCAN's 2p shifts of Al, Si, P and S were on average 6 to 7% larger than all-electron PySCF's, by up to 0.6 eV, and some metals' were off by as large a share or more. A small shift whose initial- and final-state parts nearly cancel can be off by a larger one. A member with unlike atoms of an element gives the sort that its note names. Unless the quantity names an element, that atom can be of another element from one member to the next, as the one that binds comes first. Outside metals each face has its own zero, its vacuum level, so a change of binding energy between faces includes that of their potentials, and spectra wouldn't show it as it stands. Members can differ in their site and coverage, and their own records have the known errors."], "members": [{"member": "amorphous SiO₂ with 4.1 Si–CH₃ per nm²", "note": "1s of C in C7H6O, bonded to 3 C; counted from free benzaldehyde's C bonded to 3 C; its sort is unchecked against measurements", "r²SCAN": -1.59, "HSE06": -1.59, "PBEsol": -1.61}, {"member": "amorphous SiO₂ with 4.1 OH per nm²", "note": "1s of C in C7H6O, bonded to 3 C; counted from free benzaldehyde's C bonded to 3 C; its sort is unchecked against measurements", "r²SCAN": -0.52, "HSE06": -0.51, "PBEsol": -0.56}, {"member": "amorphous SiO₂ with 2.1 OSiMe₃ and 2.1 OH per nm²", "note": "1s of C in C7H6O, bonded to 3 C; counted from free benzaldehyde's C bonded to 3 C; its sort is unchecked against measurements", "r²SCAN": -1.4, "HSE06": -1.4, "PBEsol": -1.42}, {"member": "dried amorphous SiO₂, with strained, exposed Si and 1.4 free OH per nm²", "note": "1s of C in C7H6O, bonded to 3 C; counted from free benzaldehyde's C bonded to 3 C; its sort is unchecked against measurements", "r²SCAN": -0.85, "HSE06": -0.84, "PBEsol": -0.86}], "agreement": {"margin": 0.1, "all methods": {"on_each_member's_sign": {"agree": 4, "disagree": 0}, "on_each_pair's_order": {"agree": 6, "disagree": 0}}, "HSE06 against r²SCAN": {"on_each_member's_sign": {"agree": 4, "disagree": 0}, "on_each_pair's_order": {"agree": 6, "disagree": 0}, "mean_difference": 0.005, "mean_absolute_difference_as_percent_of_the_mean_size": 0.5, "mean_absolute_difference_in_changes_between_members_as_percent_of_their_mean_size": 1.1}, "PBEsol against r²SCAN": {"on_each_member's_sign": {"agree": 4, "disagree": 0}, "on_each_pair's_order": {"agree": 6, "disagree": 0}, "mean_difference": -0.0225, "mean_absolute_difference_as_percent_of_the_mean_size": 2.1, "mean_absolute_difference_in_changes_between_members_as_percent_of_their_mean_size": 2.4}}}, {"quantity": "shift from the substrate's own line, of a surface atom that the species has changed, in eV", "methods_and_checks": ["Plane-wave PAW DFT in VASP 6.6.1, as the difference of total energies with and without a core hole, corrected on a surface for the hole's periodic images. Each functional takes the same structure, which r²SCAN+rVV10 in our DFT code relaxed, mostly from a learned potential's proposal. Each element's binding energies are tied to one measured line, so the functionals' agreement on their size shows little, and it's their changes between members that test them. The runs have a frozen core, and on our test molecules r²SCAN's 2p shifts of Al, Si, P and S were on average 6 to 7% larger than all-electron PySCF's, by up to 0.6 eV, and some metals' were off by as large a share or more. A small shift whose initial- and final-state parts nearly cancel can be off by a larger one. A member with unlike atoms of an element gives the sort that its note names. Unless the quantity names an element, that atom can be of another element from one member to the next, as the one that binds comes first. Outside metals each face has its own zero, its vacuum level, so a change of binding energy between faces includes that of their potentials, and spectra wouldn't show it as it stands. Members can differ in their site and coverage, and their own records have the known errors."], "members": [{"member": "amorphous SiO₂ with 4.1 Si–CH₃ per nm²", "note": "2p3/2 of surface Si bonded to 2 O and C, and to O of the species; its sort is unchecked against measurements", "r²SCAN": -1.09, "HSE06": -1.08, "PBEsol": -1.0}, {"member": "amorphous SiO₂ with 4.1 OH per nm²", "note": "1s of surface O bonded to Si, and to C of the species; its sort is unchecked against measurements", "r²SCAN": -0.09, "HSE06": -0.06, "PBEsol": -0.03}, {"member": "amorphous SiO₂ with 2.1 OSiMe₃ and 2.1 OH per nm²", "note": "2p3/2 of surface Si bonded to O and 2 C, and to O of the species; its sort is unchecked against measurements", "r²SCAN": -1.91, "HSE06": -1.91, "PBEsol": -1.76}, {"member": "dried amorphous SiO₂, with strained, exposed Si and 1.4 free OH per nm²", "note": "2p3/2 of surface Si bonded to 3 O, and to O of the species; its sort is unchecked against measurements", "r²SCAN": -0.12, "HSE06": -0.1, "PBEsol": -0.09}], "agreement": {"margin": 0.1, "all methods": {"on_each_member's_sign": {"agree": 2, "disagree": 0, "too_close_to_tell": 2}, "on_each_pair's_order": {"agree": 5, "disagree": 0, "too_close_to_tell": 1}}, "HSE06 against r²SCAN": {"on_each_member's_sign": {"agree": 2, "disagree": 0, "too_close_to_tell": 2}, "on_each_pair's_order": {"agree": 5, "disagree": 0, "too_close_to_tell": 1}, "mean_difference": 0.015, "mean_absolute_difference_as_percent_of_the_mean_size": 1.9, "mean_absolute_difference_in_changes_between_members_as_percent_of_their_mean_size": 1.6}, "PBEsol against r²SCAN": {"on_each_member's_sign": {"agree": 2, "disagree": 0, "too_close_to_tell": 2}, "on_each_pair's_order": {"agree": 5, "disagree": 0, "too_close_to_tell": 1}, "mean_difference": 0.0825, "mean_absolute_difference_as_percent_of_the_mean_size": 10.3, "mean_absolute_difference_in_changes_between_members_as_percent_of_their_mean_size": 6.1}}}]}